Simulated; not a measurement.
{"what": "Modifying a surface, as before an etch: added HF, on bare bixbyite In₂O₃(111)", "coverage": "1 HF molecule in the cell, which is 0.6 per nm², or 1 for each (1×1) cell of the unreconstructed face", "series": "The coverage changes, through 1, 3, 6, 9, 12 and 18 in the cell.", "method": "Plane-wave PAW DFT in our DFT code, with a smooth cutoff centred on 570 eV, a Γ-centred 2×2 mesh, a dipole correction, and Gaussian smearing of 0.02 eV, extrapolated to zero. Slabs and gases were relaxed in r²SCAN+rVV10. RPBE, rev-vdW-DF2 and HSE06 are single points on the r²SCAN+rVV10 structures and lattice, and of those only rev-vdW-DF2 has dispersion. The cell keeps the untreated lattice, so a modified layer can be strained. Energies have no zero-point, thermal or spin–orbit terms, and none is a barrier. Each slab's energy had a search for lower electronic states, spin-polarised ones included (a lighter one in HSE06). Each gas is the lowest of a few shapes, in each functional's own lowest spin, which needn't be the measured ground state.", "starting_surface": "In₄₈O₇₂, over 177.7 Å². The slab was cut from the bulk crystal, with 3 trilayers, of which the lowest is held. Its back is bare and relaxed.", "search": "Basin hopping with short anneals, on the learned potentials PET-MAD-XS and PET-MAD-S (1.6), which have no spin, tried 5,364 structures, with the added atoms on the surface, in its bonds and beneath it. The lowest structures with other added elements were also tried here, first on a learned potential. The surface's own atoms could move, but none was added or lost. A structure didn't count if a molecule had come off (but for a hydride that hydrogen bonds hold), if two like added atoms had bonded, if one lay among the held atoms, or if it stood over 6 Å above the starting top. DFT calculated 16 of them and relaxed 9, with PET-MAD-S choosing the optimiser's steps. The lowest in this cell needn't be the real surface's form, nor one that it can reach.", "known_errors": "This surface's values haven't been checked against measurements. On elemental metals, r²SCAN+rVV10 overbound 14 measured adatoms by a mean 12% of their bonds (0.41 eV), and RPBE erred by 5%. Against nine measured enthalpies of reactions among main-group gases, the bare electronic energies were off by a mean 2% (0.16 eV) in r²SCAN+rVV10, 8% in RPBE, 5% in rev-vdW-DF2 and 2% in HSE06. Against four of tungsten's fluorides, which also lack spin–orbit coupling, r²SCAN+rVV10 overbound by a mean 7% (0.9 eV). Removal energies haven't been checked against measurements, and aren't etch rates. They can jump by several eV between coverages, with how well the hole heals. Of about 1,600 whose remaining atoms another calculation also reached, a fifth were over 10% lower with the rest in its lowest known form. RPBE's removal energies can be far below the others'. In one test each on Si, TiN and HfO₂, relaxing the slabs in RPBE at its own volume raised them by 1, 5 and 19% (up to 0.65 eV), which closed under a fifth of that difference. A second search, twice as hard and from another seed, ended over 0.05 eV a cell above or below the first in 3 of 78 plain overlayers, and in 33 of 76 rebuilt layers. Those 33 differed by a median 3% of the mean reaction energy (0.04 eV), and four by over 10%. On the same structures and one k-point, VASP differed from our DFT code by a mean 0.7% in both 173 reaction energies (0.01 eV) and 100 removal energies (0.03 eV).", "lowest_structure_in_r²SCAN+rVV10": "The added atoms lie on the surface, and break none of its back bonds. Still whole: 0 of the 1 HF.", "reaction_energies_eV (negative is downhill)": [{"reaction": "HF(g) → HF(surface, split or whole)", "mean_from_the_starting_surface": {"r²SCAN+rVV10": -2.17, "RPBE": -1.5, "rev-vdW-DF2": -1.86, "HSE06": -1.85}, "methods_on_its_sign": "they agree"}], "the_modified_layer": {"about": "All in r²SCAN+rVV10, as means over each group. For the surface's own atoms, two numbers are the values before and after the modification. Bonds are judged by distance. A back bond joins two of the starting surface's atoms, other than H and terminal groups, and counts as broken once it's 25% longer or another atom has gone into it. ICOHP (more negative for a stronger covalent bond, and not a bond energy) and the bond order ICOBI come from our DFT code's own, still provisional projection, and compare only between bonds of the same elements. Bader's charges are left out where their basins are in doubt. Löwdin's depend on the projection, and show only trends.", "added_atoms": [{"atoms": "1 F, bonded to 2 In", "height_over_those_Å": 1.26, "Bader_charge_e": -0.79, "Löwdin_charge_e": -0.54, "F–In": {"length_Å": 2.257, "range_Å": [2.23, 2.29], "ICOHP_eV": -2.83, "ICOBI": 0.3}}, {"atoms": "1 H, bonded to 1 O", "height_over_those_Å": 0.96, "Bader_charge_e": 0.59, "Löwdin_charge_e": 0.41, "H–O": {"length_Å": 0.964, "ICOHP_eV": -9.34, "ICOBI": 0.82}}], "lowest_and_highest_added_atom_over_the_starting_top_Å": [0.35, 1.09], "mean_distance_to_the_nearest_like_added_atom_Å": {"F": 14.32, "H": 14.32}, "the_surface's_atoms": [{"atoms": "2 In, bonded to 1 F of the added atoms", "rise_Å": 0.12, "Bader_charge_e": [1.9, 1.99], "change_of_Löwdin_charge_e": 0.05, "back_bonds_an_atom": {"before": 5.0, "kept": 5.0}, "kept_back_bonds": {"to": "O", "length_Å": [2.152, 2.195], "ICOHP_eV": [-3.83, -3.47], "ICOBI": [0.484, 0.421]}}, {"atoms": "1 O, bonded to 1 H of the added atoms", "rise_Å": 0.13, "Bader_charge_e": [-1.24, -1.25], "change_of_Löwdin_charge_e": 0.07, "back_bonds_an_atom": {"before": 3.0, "kept": 3.0}, "kept_back_bonds": {"to": "In", "length_Å": [2.138, 2.316], "ICOHP_eV": [-4.13, -2.58], "ICOBI": [0.532, 0.312]}}], "broken_back_bonds_in_the_cell": 0}, "levels_eV": {"about": "The edges are the highest filled and lowest empty levels on the mesh, from the vacuum over the top face. The whole slab's are often states of its untreated back. They are a thin slab's, which may be surface states, and aren't the bulk's ionisation energy or electron affinity.", "edges": {"r²SCAN+rVV10": {"before": {"whole_slab": [-6.5, -5.09]}, "after": {"whole_slab": [-6.38, -4.97]}}, "HSE06": {"before": {"whole_slab": [-7.18, -4.8]}, "after": {"whole_slab": [-7.07, -4.68]}}}, "rise_of_the_vacuum_level_over_the_held_atoms'_potential": {"r²SCAN+rVV10": -0.13, "RPBE": -0.11, "rev-vdW-DF2": -0.12, "HSE06": -0.12}}, "other_structures": {"others_that_r²SCAN+rVV10_relaxed_to_within_0.01_to_0.2_eV_a_cell": 6, "some_with_other_sites_or_bonds (which needn't be the next lowest)": [{"r²SCAN+rVV10_energy_above_this_one_eV_a_cell": 0.15, "added_atoms": "1 F bonded to 3 In; 1 H bonded to 1 O. Broken bonds of the surface's own: 2. New ones: 1."}]}, "structure": {"about": "Relaxed in r²SCAN+rVV10, in Cartesian Å, and without its 58 deepest atoms.", "cell": [[14.324, 0.0, 0.0], [-7.162, 12.405, 0.0], [0.0, 0.0, 27.0]], "added": ["H 5.44 11.32 11.03", "F 1.91 11.91 10.29"], "others": ["O 5.39 11.42 10.07", "O 0.06 1.98 9.94", "O -5.48 11.37 9.91", "O 10.87 2.25 9.65", "O 3.66 1.83 9.59", "O 6.92 8.32 9.57", "O 8.98 5.00 9.48", "O 7.02 2.13 9.48", "O 5.54 5.27 9.47", "O 3.82 8.21 9.45", "O -1.95 4.97 9.44", "O -1.81 11.60 9.41", "In 10.83 0.18 9.10", "In 5.21 3.17 9.09", "In 7.36 6.32 9.08", "In 0.04 0.04 9.05", "In 8.96 2.90 9.04", "In 1.80 2.74 8.99", "In 8.62 9.50 8.97", "In 7.28 0.01 8.96", "In -1.57 2.94 8.89", "In -3.78 12.25 8.85", "In 3.70 6.22 8.84", "In 10.73 6.09 8.84", "In 5.35 9.50 8.75", "In 2.10 9.11 8.64", "In -0.33 6.04 8.62", "In -1.75 9.68 8.61", "O 1.55 6.96 8.59", "O -1.91 7.59 8.59", "O 0.37 10.22 8.48", "O 3.24 4.21 8.35", "O 9.20 7.51 8.34", "O 3.58 10.68 8.13", "O 9.08 0.83 8.11", "O 0.33 4.02 8.11", "O -3.83 10.11 8.10", "O 12.62 0.87 7.98", "O 7.06 10.56 7.89", "O 1.65 0.93 7.86", "O 5.51 3.12 6.99", "O 7.09 6.10 6.98", "O 8.86 3.31 6.96", "O 6.84 0.05 6.73", "O 3.80 6.45 6.72", "O 10.86 5.89 6.71", "O 12.38 3.37 6.63", "O -3.26 12.37 6.57", "O 5.18 9.02 6.55", "O 1.91 9.00 6.49", "O -0.31 6.27 6.49", "O -1.58 9.52 6.47", "In 3.79 4.27 6.20", "In 8.97 6.98 6.18", "In 0.30 10.47 6.12", "In 1.74 6.91 6.12", "In -2.04 7.45 6.11", "In 8.69 1.17 6.10", "In -0.01 4.12 5.98", "In 3.57 10.36 5.97", "In -3.58 10.34 5.97", "In 7.16 4.16 5.97"]}, "run_times": ["r²SCAN+rVV10 relaxation of the starting surface in our DFT code, with other functionals' single points (120 atoms): 1,735 s on 16 vCPUs (Intel Xeon).", "r²SCAN+rVV10 relaxations of a gas in our DFT code, with other functionals' single points (2 atoms): 1,851 s on 8 vCPUs (AMD EPYC).", "relaxations with the treatment undone, on the learned potential PET-MAD-S (1.6): 45 s on 16 vCPUs (AMD EPYC).", "HSE06 single points in our DFT code, from r²SCAN+rVV10's states, 2 runs (120 to 122 atoms): 46 to 53 s each on one H200.", "basin hopping on the learned potentials PET-MAD-XS and PET-MAD-S (1.6), 2 runs (122 atoms): 1,841 to 2,174 s each on 16 vCPUs (AMD EPYC, Intel Xeon).", "r²SCAN+rVV10 relaxations of a coverage's candidates in our DFT code, with other functionals' single points (122 atoms): 2,064 s on 16 vCPUs (AMD EPYC).", "relaxations with a learned potential, and not DFT (122 atoms): 1 s on one shared H100.", "a look for atoms to remove, on the learned potential PET-MAD-S (1.6): 2 s on 16 vCPUs (AMD EPYC)."]}